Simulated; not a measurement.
{"formula": "ZrGeO4", "space_group": "I4_1/a", "property": "point defect", "of": {"defect": "F on O's site"}, "method": {"name": "r²SCAN supercell at one k-point, searched from several starting structures in PBEsol, corrected for its size, and set against HSE06's band edges", "program": "VASP 6.6.1, with our DFT code for the band edges and the permittivity, and pydefect 0.10.1 for the correction", "known_error": "Twenty donors' levels were 0.15 eV from measured ones on average, but the seven deeper than 0.1 eV were 0.4 off and the worst 1.4; formation energies were 0.5 eV off for Schottky and Frenkel pairs, nearly all in halides, and a like calculation of neutral oxygen vacancies was 0.8 eV off."}, "notes": ["Charges from +1 to −1 were calculated, in a supercell of 96 atoms whose images lie 9.7 Å apart. There, at one mean-value k-point, away from Γ, VASP relaxed nine defect structures with PBEsol, and then, with r²SCAN, the best at each charge that the defect held. A relaxation stops, often at its first step in the second functional, once it is predicted to gain under 4 meV more in the first or 8 meV in the second, and that gain is counted. One that runs out of steps may have up to 50 meV left. The size correction (after Kumagai and Oba) uses a static permittivity of 14.5 to 18.4 by axis.", "The remaining notes are on the crystal's structure and ground state.", "The gap in r²SCAN is typically 20 to 30% too narrow, by our tests."], "caution": "Some of these results are doubtful; see the notes after them.", "structure": {"origin_choice": 2, "cell": {"a": 4.872, "c": 10.595}, "sites": [["Zr", "4a", 0, 0.25, 0.125], ["Ge", "4b", 0, 0.25, 0.625], ["O", "16f", 0.172, 0.0166, 0.2935]], "relaxed_in": "r²SCAN", "starting_structure": "a measured one from the Crystallography Open Database"}, "values": {"host_band_gap_eV": 5.78, "stable_charges": [1, -1], "transition_levels": [{"charges": "+1/-1", "above_valence_band_eV": 4.66, "below_conduction_band_eV": 1.11}], "formation_energy_with_fermi_level_at_valence_band_top_eV": {"+1": -2.64, "0": 2.22, "-1": 6.69}, "formation_energy_with_fermi_level_in_mid_gap_eV": 0.25, "growth_for_these_energies": {"favours_the_defect": "most", "chemical_potentials_from_elements_at_0_K_eV": {"F": -3.58, "O": -2.73}, "in_equilibrium_with": ["elemental Ge", "solid ZrF₄ from the Materials Project"]}, "capture_of_a_carrier": {"charge_before": -1, "captures": "hole", "zero_phonon_line_eV": 4.47, "relaxation_energy_eV": 1.26, "mean_phonon_energy_meV": 70, "huang_rhys_factor": 18.0, "classical_barrier_to_nonradiative_capture_eV": 2.05, "emission_peak_if_radiative_eV": 3.21, "emission_width_at_300_K_eV": 0.75}}, "ground_state": {"method": "r²SCAN", "program": "our DFT code", "energy_above_hull_meV_per_atom": 0, "magnetic_order": "none"}, "notes_on_the_results": {"notes": ["Aligned by the mean electrostatic potential, HSE06's valence-band top lies 0.79 eV below r²SCAN's, and its conduction-band bottom 0.38 eV above r²SCAN's, whose gap is 4.60 eV with the supercell's settings. Unless it is said below, a deep level stays put while those edges move, so its depth changes by that edge's shift.", "The level (+1/−1) takes more than one electron at once (negative U), and there the charge 0 lies 0.19 eV higher.", "At a charge of +1, it has 1 Ge at 1.99 Å and 2 Zr at 2.26 to 2.48 Å, where O had 1 Ge at 1.77 Å and 2 Zr at 2.14 to 2.28 Å. At a charge of −1, it has 2 Zr at 2.06 to 2.13 Å, 1 Ge at 2.27 Å and 2 O at 2.27 to 2.50 Å, where O had 1 Ge at 1.77 Å, 2 Zr at 2.14 to 2.28 Å and 1 O at 2.60 Å, and lies 0.4 Å off the site.", "At a charge of −1 the defect can capture a hole from the valence-band top, which frees 4.47 eV. The atoms then move, by 3.1 amu^½ Å in mass-weighted distance, and give 1.26 eV to phonons, so the emission peaks at 3.21 eV. Of that relaxation, 0.28 eV is the correction for the cell's size, mostly for the ions' polarisation beyond it. The motion and its forces are only those within the cell. By the forces that set off that motion, the phonons' mean energy is 70 meV, and so the Huang–Rhys factor is 18. That makes the band 0.70 eV wide at half its height in the cold, and 0.75 eV at 300 K. The two states' parabolas cross 2.1 eV up, which is the classical barrier to capture without light. Any error in HSE06's gap passes into these energies. This capture is at the level (0/−1), 4.47 eV above the valence-band top and 1.31 eV below the conduction-band bottom. That isn't among the levels above, since the state at a charge of 0 misses being stable by 0.19 eV where it comes nearest. In that state, with one unpaired electron and 42% of the atoms' spin on one Ge, it has 2 Zr at 2.10 to 2.23 Å, 1 Ge at 2.28 Å and 2 O at 2.40 to 2.55 Å, where O had 1 Ge at 1.77 Å, 2 Zr at 2.14 to 2.28 Å and 2 O at 2.57 to 2.60 Å. Stiff modes rule the phonons' mean energy, so the Huang–Rhys factor is a lower bound. The hole is taken from its band's edge, though by this method it first traps itself in this crystal, by 0.47 eV, which would lower the zero-phonon line by as much. In our tests in GaN, this method's emission peaks were 0.15 to 0.9 eV too low.", "F₂ and O₂ are taken as no richer than at 1000 K and 1 bar, and all else is at 0 K. With the Fermi level less than 2.64 eV above the valence-band top its energy is below zero, so it would form until it had pushed the Fermi level back.", "Only the nearest neighbours are listed, so longer bonds may be left out. HSE06 often makes so wide a gap too narrow, by a few tenths of an eV or, in the widest, by over 2 eV, so levels may lie further from one edge or both than is given, and one just inside the true gap may be missed. The edges' error also passes into the formation energies of charged states, and of those with a shallow or localised carrier."]}, "run_times": {"this_property": ["Our DFT code, r²SCAN single point (12 atoms, 75 k-points): 4 s on 4 vCPUs (Intel Xeon).", "Our DFT code, HSE06 single point with band energies (12 atoms, 4×4×4 k-mesh, bands at 4 k-points): 38 s on 16 vCPUs (AMD EPYC).", "Our DFT code, r²SCAN single point with band energies (12 atoms, 147 k-points, bands at 4 k-points): 8 s on 4 vCPUs (AMD EPYC).", "Our DFT code, r²SCAN DFPT Γ-point phonons, permittivity and Born charges with their ground state (12 atoms, 75 k-points, further k-points of its own for the field's response): 14 s on 16 vCPUs (AMD EPYC).", "pydefect, finite-size charge corrections, 9 runs: 2 to 3 s each on 4 vCPUs (AMD EPYC), summing to 21 s.", "Its runs, timed or not, include those on the perfect crystal, and any on an element, but not those behind its hull of competing phases."]}}